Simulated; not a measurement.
{"material": "amorphous Zr₀.₇Sr₀.₃O₁.₇ on 4H-SiC", "family": "amorphous insulators on GaN and silicon carbide", "design": {"channel": "4H-SiC", "host": "Zr", "guest": "Sr", "share": 0.3, "nitrogen": 0}, "what": "one cell of amorphous Zr₀.₇Sr₀.₃O₁.₇", "formula": "Sr11Zr26O63", "method": "Quenched from the melt with the learned potential PET-MAD, which also gave the vibrations, and relaxed with its cell in r²SCAN (our DFT code). The gap with vibrations is from one snapshot, so its difference from the gap at rest is noisy. A gap is at Γ. It passes over one filled level for every 20 anions, and up to as many empty ones that are spread over fewer than ten atoms. The optical permittivity is from r²SCAN in VASP.", "check_against_measurements": {"summary": "Barriers for holes were compared with 18 photoemission values from three groups, mostly of simple oxides on GaN. A change of insulator within one group's values was 0.63 eV off, against 1.03 eV for predicting no change, but among the metal oxides alone it was hardly better than predicting no change. Barriers for electrons failed the same check (1.6 eV off, no better than no change), and oxynitrides, the interface's own dipole and the other properties are unchecked.", "properties": {"barrier for holes": {"bar": "missed, with an error in a change of 0.63 eV, where 0.5 was allowed and predicting no change gives 1.03", "least_change_taken_as_resolved": "0.65 eV"}}, "failed": {"barrier for electrons": "an error in a change of 1.63 eV, against a bar of 0.50 and 1.60 for predicting no change"}}, "known_limit": "Against 12 measured cases on GaN and SiC, ten of this method's conduction edges were within about 0.8 eV, as often high as low. MgO's was about 3 eV too low, and that of an oxide of Al and Ti 1.5 eV too high. So a change in the barrier for electrons between insulators was no better than predicting none.", "caveats": ["By our own rule, a cell is partly crystallised if its cations' strongest Bragg peak is over half a perfect crystal's. Glassy ones have 0.15 to 0.4 of it, and some lie between.", "The hybrid's gaps of these glasses can miss those of real films by about 2 eV either way. Silica's is 9.9 eV against a measured 8.9 (Afanas'ev and Stesmans, 2000), and MgO's barriers on GaN are 2.3 eV for holes and 0.1 for electrons, against a measured 1.2 and 2.8 (Supardan and colleagues, 2019)."], "quench_ps": 13.8, "partly_crystallised": false, "density_g_cm3": 4.962, "optical_permittivity_zz": 3.909, "gap_ev": {"r2scan": 4.282, "hse06": 5.331, "dielectric_dependent_pbe0": 6.136, "dielectric_dependent_pbe0_with_vibrations": 5.817}, "cations": {"Sr": {"anions_around": 6.636, "median_bond_angstrom": 2.551}, "Zr": {"anions_around": 6.231, "median_bond_angstrom": 2.118}}, "largest_force_left_ev_angstrom": 0.056, "structure_from_learned_potential": {"lattice_angstrom": [[11.37, 0.0, 0.0], [0.0, 11.37, 0.0], [0.0, 0.0, 11.37]], "sites_fractional": [["O", 0.8799, 0.7499, 0.9429], ["Sr", 0.0489, 0.4956, 0.2416], ["Zr", 0.4102, 0.1811, 0.3438], ["Zr", 0.1953, 0.7791, 0.2216], ["O", 0.1665, 0.4771, 0.8038], ["O", 0.1912, 0.2716, 0.6234], ["O", 0.7164, 0.1109, 0.5883], ["Sr", 0.1104, 0.9733, 0.4643], ["Sr", 0.5277, 0.7789, 0.7467], ["Zr", 0.5607, 0.087, 0.6568], ["O", 0.1568, 0.9292, 0.1369], ["O", 0.064, 0.7706, 0.7965], ["Zr", 0.0963, 0.3083, 0.8057], ["Zr", 0.3317, 0.5172, 0.778], ["O", 0.8749, 0.6263, 0.3346], ["O", 0.5788, 0.5701, 0.8344], ["O", 0.3828, 0.1372, 0.6706], ["O", 0.7349, 0.4209, 0.5513], ["Zr", 0.4051, 0.4817, 0.3185], ["O", 0.4589, 0.3908, 0.718], ["Zr", 0.3107, 0.9655, 0.0466], ["Sr", 0.6811, 0.5839, 0.4209], ["O", 0.8731, 0.9427, 0.067], ["O", 0.7264, 0.7565, 0.785], ["O", 0.4622, 0.0267, 0.1104], ["Zr", 0.8955, 0.7723, 0.7274], ["O", 0.2132, 0.9626, 0.6522], ["Zr", 0.5837, 0.3491, 0.1658], ["O", 0.3093, 0.501, 0.5954], ["Zr", 0.7466, 0.6092, 0.9101], ["O", 0.3467, 0.3398, 0.4218], ["O", 0.3924, 0.4533, 0.9345], ["Zr", 0.8632, 0.4777, 0.6442], ["O", 0.4511, 0.9994, 0.3587], ["O", 0.554, 0.9197, 0.578], ["O", 0.5126, 0.2669, 0.005], ["O", 0.8678, 0.9397, 0.8014], ["Zr", 0.5739, 0.3845, 0.8595], ["O", 0.097, 0.671, 0.1274], ["O", 0.1794, 0.3619, 0.1156], ["O", 0.0502, 0.7937, 0.3411], ["Zr", 0.0533, 0.2997, 0.5111], ["Zr", 0.5612, 0.0972, 0.9502], ["O", 0.3713, 0.7642, 0.597], ["O", 0.2651, 0.2602, 0.8595], ["O", 0.61, 0.8342, 0.3397], ["Sr", 0.0464, 0.5948, 0.9342], ["O", 0.0806, 0.1265, 0.8125], ["O", 0.6664, 0.9981, 0.0643], ["Sr", 0.0359, 0.9461, 0.9408], ["O", 0.5734, 0.1732, 0.258], ["O", 0.2507, 0.1425, 0.072], ["Zr", 0.3214, 0.3073, 0.027], ["O", 0.6605, 0.7398, 0.0093], ["O", 0.2388, 0.1234, 0.334], ["O", 0.8308, 0.6537, 0.5779], ["O", 0.7644, 0.2943, 0.1691], ["O", 0.9629, 0.3268, 0.6798], ["O", 0.2383, 0.919, 0.8779], ["Zr", 0.2178, 0.8026, 0.7223], ["O", 0.3319, 0.6888, 0.8197], ["O", 0.9391, 0.8448, 0.5607], ["O", 0.9892, 0.1461, 0.154], ["O", 0.6514, 0.4453, 0.0234], ["O", 0.5818, 0.4112, 0.3343], ["Zr", 0.4597, 0.8401, 0.4414], ["Zr", 0.2797, 0.6444, 0.493], ["Zr", 0.8238, 0.1009, 0.1305], ["Zr", 0.9742, 0.684, 0.4678], ["O", 0.7813, 0.177, 0.9686], ["Sr", 0.8444, 0.152, 0.7549], ["Zr", 0.7513, 0.8826, 0.934], ["O", 0.7563, 0.0377, 0.2878], ["Sr", 0.7654, 0.9376, 0.481], ["O", 0.0797, 0.3161, 0.3369], ["Sr", 0.4637, 0.6497, 0.0207], ["O", 0.5975, 0.2043, 0.7963], ["O", 0.2917, 0.8093, 0.3824], ["Sr", 0.7119, 0.2508, 0.4236], ["O", 0.9885, 0.3467, 0.9356], ["O", 0.865, 0.5329, 0.0411], ["Zr", 0.5878, 0.9886, 0.2353], ["O", 0.6159, 0.9739, 0.8264], ["O", 0.976, 0.1515, 0.4986], ["O", 0.7561, 0.4029, 0.8336], ["O", 0.8878, 0.5891, 0.7858], ["O", 0.469, 0.5069, 0.1635], ["O", 0.4602, 0.6304, 0.4167], ["Zr", 0.1413, 0.2055, 0.2082], ["O", 0.2416, 0.5726, 0.3297], ["O", 0.3956, 0.3024, 0.2062], ["O", 0.3998, 0.0559, 0.8967], ["Zr", 0.8247, 0.3602, 0.0031], ["Zr", 0.3676, 0.3041, 0.594], ["Sr", 0.8907, 0.7471, 0.1624], ["O", 0.3466, 0.8025, 0.1168], ["O", 0.995, 0.4905, 0.5125], ["O", 0.5042, 0.2023, 0.506], ["O", 0.1378, 0.707, 0.5768], ["Zr", 0.2563, 0.083, 0.7838]]}, "structure_after_r2scan": {"lattice_angstrom": [[11.897, -0.057, -0.201], [-0.057, 11.033, 0.02], [-0.201, 0.02, 11.078]], "sites_fractional": [["O", 0.8746, 0.7693, 0.9317], ["Sr", 0.1111, 0.4629, 0.198], ["Zr", 0.4041, 0.175, 0.3217], ["Zr", 0.1775, 0.7948, 0.2278], ["O", 0.1486, 0.4917, 0.8277], ["O", 0.2042, 0.2332, 0.6067], ["O", 0.7135, 0.0892, 0.5737], ["Sr", 0.0762, 0.9998, 0.4758], ["Sr", 0.5206, 0.7531, 0.7269], ["Zr", 0.5633, 0.071, 0.6373], ["O", 0.155, 0.9619, 0.1387], ["O", 0.0575, 0.7844, 0.7888], ["Zr", 0.0864, 0.3216, 0.871], ["Zr", 0.3107, 0.4928, 0.7986], ["O", 0.8405, 0.6852, 0.3557], ["O", 0.5892, 0.5644, 0.8241], ["O", 0.3981, 0.1285, 0.6925], ["O", 0.7502, 0.4028, 0.5643], ["Zr", 0.424, 0.4856, 0.3188], ["O", 0.452, 0.381, 0.73], ["Zr", 0.3092, 0.9625, 0.0468], ["Sr", 0.6831, 0.5763, 0.4319], ["O", 0.8599, 0.9469, 0.0645], ["O", 0.7195, 0.7661, 0.7739], ["O", 0.4813, 0.9499, 0.0557], ["Zr", 0.8859, 0.779, 0.7305], ["O", 0.1994, 0.9666, 0.6483], ["Zr", 0.5869, 0.3587, 0.159], ["O", 0.2936, 0.4825, 0.6031], ["Zr", 0.7409, 0.6199, 0.9126], ["O", 0.3657, 0.3366, 0.4163], ["O", 0.3757, 0.4597, 0.9671], ["Zr", 0.8738, 0.4743, 0.656], ["O", 0.4466, 0.9886, 0.3203], ["O", 0.553, 0.9001, 0.5569], ["O", 0.5217, 0.2689, 0.9892], ["O", 0.8534, 0.9597, 0.794], ["Zr", 0.5926, 0.3782, 0.8446], ["O", 0.0815, 0.674, 0.1438], ["O", 0.174, 0.2851, 0.0754], ["O", 0.0483, 0.8093, 0.3481], ["Zr", 0.0659, 0.3149, 0.5161], ["Zr", 0.5365, 0.0895, 0.9253], ["O", 0.3554, 0.771, 0.5935], ["O", 0.2587, 0.2938, 0.8426], ["O", 0.5954, 0.8252, 0.3138], ["Sr", 0.0338, 0.6216, 0.9397], ["O", 0.0886, 0.1382, 0.8334], ["O", 0.6716, 0.048, 0.0351], ["Sr", 0.024, 0.9595, 0.9367], ["O", 0.5575, 0.1694, 0.2309], ["O", 0.3194, 0.1263, 0.1474], ["Zr", 0.3385, 0.2805, 0.0188], ["O", 0.6642, 0.7551, 0.0079], ["O", 0.2414, 0.1092, 0.3613], ["O", 0.839, 0.6504, 0.5881], ["O", 0.7612, 0.2911, 0.1682], ["O", 0.9887, 0.3421, 0.7138], ["O", 0.2388, 0.9286, 0.876], ["Zr", 0.2131, 0.8012, 0.7211], ["O", 0.3273, 0.6779, 0.8156], ["O", 0.9346, 0.8529, 0.5614], ["O", 0.9857, 0.1085, 0.2255], ["O", 0.6595, 0.4457, 0.0129], ["O", 0.5923, 0.3981, 0.3402], ["Zr", 0.4548, 0.8303, 0.4192], ["Zr", 0.2781, 0.6353, 0.497], ["Zr", 0.8362, 0.1079, 0.1388], ["Zr", 0.9703, 0.6937, 0.4706], ["O", 0.8777, 0.1954, 0.9801], ["Sr", 0.8441, 0.1708, 0.7304], ["Zr", 0.7429, 0.8997, 0.9223], ["O", 0.7428, 0.0318, 0.2809], ["Sr", 0.7506, 0.9037, 0.4616], ["O", 0.1029, 0.3016, 0.338], ["Sr", 0.4613, 0.6692, 0.0259], ["O", 0.6149, 0.1927, 0.7864], ["O", 0.2905, 0.7923, 0.3702], ["Sr", 0.7196, 0.238, 0.4139], ["O", 0.9991, 0.4066, 0.9978], ["O", 0.846, 0.5575, 0.0515], ["Zr", 0.5851, 0.9843, 0.2098], ["O", 0.5793, 0.9589, 0.8095], ["O", 0.9579, 0.1872, 0.5159], ["O", 0.7696, 0.387, 0.8311], ["O", 0.879, 0.5912, 0.7982], ["O", 0.514, 0.5362, 0.1799], ["O", 0.4668, 0.6305, 0.4358], ["Zr", 0.1473, 0.1579, 0.2191], ["O", 0.2625, 0.5553, 0.3256], ["O", 0.4047, 0.3344, 0.1931], ["O", 0.3614, 0.1099, 0.9268], ["Zr", 0.83, 0.3723, 0.0124], ["Zr", 0.3685, 0.2896, 0.5923], ["Sr", 0.8798, 0.7488, 0.1624], ["O", 0.3092, 0.7908, 0.1085], ["O", 0.9919, 0.4911, 0.5102], ["O", 0.4947, 0.1765, 0.4978], ["O", 0.1392, 0.699, 0.572], ["Zr", 0.2445, 0.0994, 0.7687]]}, "run_times": ["r²SCAN and HSE06 on the channel's crystal in our DFT code (8 atoms): 8 s on 16 vCPUs (Intel Xeon).", "melt, quench and vibrations of the glass with PET-MAD, 6 runs (100 atoms): 2,258 to 2,387 s each on 4 vCPUs (AMD EPYC).", "r²SCAN relaxation of the glass in our DFT code, 6 runs (100 atoms): 114 to 453 s each on 16 vCPUs (AMD EPYC, Intel Xeon).", "levels of the glass in our DFT code, once with HSE06 and twice with dielectric-dependent PBE0, 6 runs (100 atoms): 224 to 895 s each on 16 vCPUs (AMD EPYC, Intel Xeon).", "melt and quench of the insulator on the channel with PET-MAD, 10 runs (272 atoms): 865 to 20,184 s each on 16 vCPUs (AMD EPYC, Intel Xeon).", "r²SCAN relaxation of the stack in our DFT code, 10 runs (368 atoms): 160 to 778 s each on 16 vCPUs (AMD EPYC, Intel Xeon)."]}